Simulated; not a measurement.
{"formula": "V12Sn3Si", "space_group": "Pmmm", "property": "relaxed structure and formation energy", "method": {"name": "r²SCAN", "program": "dft", "known_error": "On magnetic metals in our tests, it missed measured formation enthalpies by 0.08 eV per atom and volumes by 2% on average. Its competing phases and elements may have used any of our builds. Put on one zero, their energies agreed within 0.13 meV per atom in nine of ten, but about one magnetic run in fifty ended in another state."}, "notes": ["A learned potential took the relaxation's first steps, and DFT finished it. No distortion of lower symmetry was looked for, except any that an order of spins or orbitals brings, so the crystal may be unstable against one.", "The values with spin–orbit coupling rest on a further run, with no atom moved and the spins started along c. All the others leave it out.", "The hull is built from a list of measured and predicted phases of these elements, in the same method. Most of those were relaxed by a learned potential and then loosely by DFT, which in a few left the potential's cell as it was.", "In our tests the cohesive energies of 22 transition metals missed by 0.4 eV per atom on average, and a compound carries its elements' errors in proportion.", "The states at the Fermi level are averaged over about 0.1 eV.", "A label such as V1 counts that element's sites, in the structure's order.", "The formation energy is relative to bcc V, grey Sn and diamond Si.", "Our list of phases has no other structure of this formula, so none was compared.", "r²SCAN puts grey tin, the reference for Sn, about 0.1 eV per atom too far below white tin, the metal (against the real difference in Mehl et al., arXiv:2010.07168). So a metal's formation energy can be about 0.1 eV too high for each Sn atom, as our fit to measured intermetallics also finds, with a wide scatter. That changes its energy above the hull only where elemental Sn is a competing phase.", "r²SCAN can give a metal moments that are too large, or that the real one lacks, and can choose the wrong order."], "values": {"formation_energy_eV_per_atom": -0.203, "energy_above_hull_meV_per_atom": 34, "cohesive_energy_eV_per_atom": 4.61, "band_gap_eV": 0.0, "states_at_fermi_level_per_eV_per_atom": 0.87, "unenhanced_sommerfeld_coefficient_mJ_per_K2_per_mol_of_atoms": 2.05, "density_g_per_cm3": 7.04, "volume_Å3_per_atom": 14.68, "magnetic_order": "antiferromagnetic", "kind_of_order_is_decided_in_this_method": true, "net_moment_μB_per_formula_unit": 0.0, "formation_energy_with_spin_orbit_eV_per_atom": -0.204, "band_gap_with_spin_orbit_eV": 0.0, "states_at_fermi_level_with_spin_orbit_per_eV_per_atom": 0.87, "dimensions_of_bonding": 3, "is_polar": false, "nearest_neighbours_Å": {"V–V": 2.26, "V–Si": 2.58, "V–Sn": 2.74}, "neighbours": {"V1": "10 V (2 at 2.44 to 2.45 and 8 at 3.01 to 3.14 Å, the nearest two 180° apart) and 4 Sn (2 at 2.74 and 2 at 2.76 Å)", "V2": "10 V (1 at 2.26 and 9 at 2.64 to 3.01 Å), 2 Si at 2.70 Å and 2 Sn at 2.75 Å", "V3": "10 V (2 at 2.49 to 2.50 and 8 at 3.01 to 3.04 Å) and 4 Sn (2 at 2.74 and 2 at 2.75 Å)", "V4": "10 V (2 at 2.30 to 2.49 and 8 at 2.95 to 3.01 Å), 2 Si at 2.70 Å and 2 Sn at 2.76 Å", "V5": "10 V (2 at 2.38 to 2.53 and 8 at 2.85 to 3.14 Å), 1 Si at 2.58 Å and 3 Sn (2 at 2.76 and 1 at 2.86 Å)", "Sn1": "12 V (4 at 2.74, 4 at 2.75 and 4 at 2.86 Å) [distorted icosahedron]", "Sn2": "12 V (2 at 2.74, 2 at 2.75 and 8 at 2.76 Å) [icosahedron]", "Si": "12 V (4 at 2.58 and 8 at 2.70 Å) [distorted icosahedron]"}, "lowest_mixture_of_other_formulas": [{"formula": "V3Sn", "space_group": "Pm-3n", "share_of_atoms": 0.75, "formation_energy_eV_per_atom": -0.147, "structure_is_from": "the Materials Project"}, {"formula": "V3Si", "space_group": "Pm-3n", "share_of_atoms": 0.25, "formation_energy_eV_per_atom": -0.509, "structure_is_from": "the Materials Project"}], "energy_above_that_mixture_meV_per_atom": 34}, "structure": {"cell": {"a": 4.893, "b": 4.91, "c": 9.78}, "sites": [["V", "2i", 0.2497, 0, 0], ["V", "2j", 0.2693, 0, 0.5], ["V", "2r", 0, 0.5, 0.128], ["V", "2r", 0, 0.5, 0.3826], ["V", "4v", 0.5, 0.2578, 0.2659], ["Sn", "1f", 0.5, 0.5, 0], ["Sn", "2q", 0, 0, 0.2529], ["Si", "1h", 0.5, 0.5, 0.5]], "relaxed_in": "r²SCAN", "before_relaxation": {"source": "a calculated one, made by putting other elements into a structure from the Materials Project or the Crystallography Open Database and relaxing it with the learned potential PET-OMat", "space_group": "Pmmm", "cell": {"a": 4.898, "b": 4.905, "c": 9.816}, "sites": [["V", "2i", 0.2421, 0, 0], ["V", "2j", 0.2715, 0, 0.5], ["V", "2r", 0, 0.5, 0.1273], ["V", "2r", 0, 0.5, 0.385], ["V", "4v", 0.5, 0.2617, 0.2638], ["Sn", "1f", 0.5, 0.5, 0], ["Sn", "2q", 0, 0, 0.2527], ["Si", "1h", 0.5, 0.5, 0.5]]}}, "run_times": {"relaxation_and_ground_state": ["The learned potential PET-OMat, first guess at the structure, which DFT may not use (16 atoms): 7 s on 4 vCPUs (AMD EPYC).", "r²SCAN single point, 3 runs (16 atoms): from 14 s (180 k-points, light settings) to 28 s (48 k-points, spin-polarised) on 4 vCPUs (AMD EPYC), summing to 67 s.", "r²SCAN single point, 59 runs (spin-polarised): from 12 s (16 atoms, 180 k-points, light settings) to 1.7 min (32 atoms, 112 k-points, light settings) on 16 vCPUs (AMD EPYC), summing to 40 min.", "r²SCAN relaxation, 3 runs (spin-polarised): from 37 s (16 atoms, 180 k-points, 5 steps) to 2.0 min (32 atoms, 90 k-points, 7 steps) on 16 vCPUs (AMD EPYC), summing to 3.3 min.", "r²SCAN single point (16 atoms, 180 k-points, spin-polarised, light settings): 1.8 min on 16 vCPUs (AMD EPYC).", "r²SCAN single point with band energies (32 atoms, 192 k-points, bands at 120 k-points, spin-polarised): 2.9 min on 16 vCPUs (AMD EPYC).", "r²SCAN single point with density of states (32 atoms, 54 k-points, 432-point k-mesh for the density of states, spin-polarised): 61 s on 16 vCPUs (AMD EPYC).", "r²SCAN+SOC single point with density of states (32 atoms, 54 k-points, 432-point k-mesh for the density of states): 5.6 min on 16 vCPUs (AMD EPYC).", "Together these used 15 vCPU-hours."]}}